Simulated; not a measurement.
{"formula": "GeSb2Te4", "space_group": "R-3m", "property": "surface energy and band edges", "of": {"face": "(1 0 -1 4)", "termination": "half a plane of Ge, with Te at 0.59 Å beneath it as cut"}, "method": {"name": "r²SCAN+rVV10 on a slab, with HSE06 for the band edges that are marked so", "program": "dft", "known_error": "In our tests on ten faces, ionisation energies were on average 0.4 eV off in HSE06 and 0.8 in r²SCAN, and up to 1.1 and 1.7 too low (MgO), and seven faces' affinities 0.3 and 0.4 eV off on average, and up to 0.9 and 1.2; the surface energy is untested."}, "notes": ["Layers, chains or molecules can stay where the learned potential left them, with forces under the limit, so the outer atoms' moves are unsure.", "The cut leaves half of one plane on each side, and a face that ends in a whole plane can have very different values.", "The cut breaks 6.4 Sb–Te (2.99 to 3.17 Å) and 4.8 Ge–Te (2.98 Å) bonds per nm², for the two new faces together.", "The slab is bare and stoichiometric. A learned potential (PET-OMat) chose its cut and starting positions, from which r²SCAN+rVV10 relaxed it, with its middle held. A reconstruction may have been missed.", "The remaining notes are on the crystal's structure and ground state.", "Without spin–orbit coupling, a narrow gap in r²SCAN+rVV10 of a compound of Sb, Te, Hg or Tl can be too wide as well as too narrow.", "With spin–orbit coupling a gap in r²SCAN+rVV10 is usually too narrow, so it needn't be nearer the real one than the gap without."], "caution": "Some of these results are doubtful; see the notes after them.", "values": {"surface_energy_J_per_m2": 0.37, "ionisation_energy_eV": 4.57, "electron_affinity_eV": 4.25, "ionisation_energy_hse06_eV": 4.64, "electron_affinity_hse06_eV": 4.12, "gap_at_face_eV": 0.33, "tensile_surface_stress_averaged_over_directions_N_per_m": -0.1, "outer_atoms_move_out_from_slab_middle_A": {"Ge": -0.27}}, "structure": {"cell": {"a": 4.26, "c": 41.376}, "sites": [["Ge", "3a", 0, 0, 0], ["Sb", "6c", 0, 0, 0.4224], ["Te", "6c", 0, 0, 0.1302], ["Te", "6c", 0, 0, 0.2928]], "relaxed_in": "r²SCAN+rVV10", "starting_structure": "a calculated one from the Alexandria database", "slab": {"atoms": 84, "thickness_A": 20.8, "surface_cell": {"a": 8.52, "b": 14.64, "gamma": 90.0}}}, "ground_state": {"method": "r²SCAN+rVV10", "program": "dft", "energy_above_hull_meV_per_atom": 8, "magnetic_order": "none"}, "notes_on_the_results": {"notes": ["HSE06 was run on a mesh that is coarse for a slab with no gap, so its band edges are less sure.", "The values leave out spin–orbit coupling, which takes the crystal's gap from 0.33 to 0.00 eV, and can move both band edges. If it inverts the bands, the real face may have states that cross the gap.", "Another cut of this face, which the learned potential puts about as low or lower, wasn't calculated to the end or failed a check."]}, "run_times": {"this_property": ["The learned potential PET-OMat, first guess at the structure, which DFT may not use (7 atoms): 15 s on 4 vCPUs (AMD EPYC).", "The learned potential PET-OMat, screening and relaxations of candidate slabs, 3 runs (at most 128 atoms): from 35 s (1 face) to 4.9 min (15 faces) on 16 vCPUs, summing to 6.3 min.", "r²SCAN+rVV10 relaxation in a fixed cell (7 atoms, 36 k-points, cell with vacuum, 3 steps): 34 s on 4 vCPUs (AMD EPYC).", "r²SCAN+rVV10 relaxation in a fixed cell, 7 runs (cell with vacuum): from 29 s (14 atoms, 36 k-points, 3 steps) to 2.1 h (84 atoms, 15 k-points, 7 steps) on 16 vCPUs, summing to 2.7 h.", "r²SCAN+rVV10 single point, 6 runs: from 13 s (7 atoms, 16 k-points, cell with vacuum) to 2.3 min (28 atoms, 4 k-points, cell with vacuum) on 4 vCPUs, summing to 4.4 min.", "r²SCAN+rVV10 single point, 7 runs: from 26 s (7 atoms, 182 k-points) to 13 min (56 atoms, 28 k-points, cell with vacuum) on 16 vCPUs, summing to 20 min.", "r²SCAN+rVV10 single point (84 atoms, 28 k-points, cell with vacuum): 4.7 min on 32 vCPUs (AMD EPYC).", "r²SCAN+rVV10 single point with band energies, 2 runs (cell with vacuum): 16 s (14 atoms, 49 k-points, bands at 16 k-points) and 4.0 min (42 atoms, 14 k-points, bands at 15 k-points) on 16 vCPUs.", "r²SCAN+rVV10 single point with band energies (7 atoms, 100 k-points, bands at 1 k-point): 11 s on 4 vCPUs (AMD EPYC).", "r²SCAN+rVV10 single point with band energies (84 atoms, 28 k-points, bands at 14 k-points, cell with vacuum): 25 min on 32 vCPUs (Intel Xeon).", "HSE06 single point with band energies (7 atoms, 100 k-points, bands at 8 k-points): 2.6 min on 16 vCPUs (Intel Xeon).", "HSE06 single point, 2 runs (cell with vacuum): 12 s (7 atoms, 16 k-points) and 9.8 min (28 atoms, 4 k-points) on 16 vCPUs (AMD EPYC).", "HSE06 single point (56 atoms, 6 k-points, cell with vacuum): 69 min on 32 vCPUs (AMD EPYC).", "Together these used 107 vCPU-hours.", "These runs were for 4 cuts of its faces together."]}}